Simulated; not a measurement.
{"step": "SiBrI* → SiBr* + I*", "face": "TaSi₂(10-12)", "about": "Part of a network of reactions for the thermal atomic layer deposition of TaSi2 on itself. The slab was cut from the crystal at rev-vdW-DF2's lattice (a = 4.800, c = 6.586 Å), and is 7.6 Å thick, with its lowest 52% of atoms held and Si outermost. In rev-vdW-DF2 it had the lowest surface energy of 24 endings of 6 low-index faces that aren't polar, each in its smallest cell, at chemical potentials midway between those of the film's equilibria with its two neighbouring solids. In rev-vdW-DF2's tests of this slab with Cl, CO and an adatom, a finer k-mesh than the energies' moved an energy of adsorption by up to 0.009 eV (0.6%), a wider cell (where the site was the same) by 0.01 eV (0.7%), and more held layers by 0.06 eV (3.8%), where the percentages are of those energies' mean size.", "method": "Plane-wave PAW DFT in our DFT code. rev-vdW-DF2 made the structures and vibrations, from starts that learned potentials proposed, and r²SCAN+rVV10, optB88-vdW and RPBE are single points on those structures. optB88-vdW is close kin to rev-vdW-DF2, so their agreement shows little, and RPBE has no dispersion, so it binds large fragments too weakly. A star marks what is adsorbed. Each fragment is alone in its cell on a clean face, where a film that grows is crowded and rough. Energies are electronic, with no zero-point energy unless they say so. The slab is Ta27Si60, with its lowest 45 atoms held, in a cell of 1.53 nm² by 25 Å, with a dipole correction. Its k-mesh is 2×2 shifted for structures and 3×3 shifted for energies, which are extrapolated from a Gaussian smearing of 0.2 eV. Each energy had a search for lower electronic states. rev-vdW-DF2's also tested for a magnet, and the other methods have spin only where it found one. Wavenumbers are with the slab held still, so by the reduced mass the stretch of a bond to one of its atoms is too low, by up to about half where that atom is much the lighter. Reactants and products are each at their lowest found, and apart, from runs that aren't among those timed here. Atoms count as bonded within 1.22 times the sum of their covalent radii plus 0.1 Å, and hollows of different stacking aren't told apart.", "search": "The learned potential PET-MAD began 18 scans and 40 guesses with the bonds half made, and refined the lowest, which it also tried at 24 other places. Another learned potential climbed from 32 copies of the lowest tops. DFT tried 2 of the lowest paths, and a lower one may exist. Moves between sites and conformers are taken to be faster than the step. One calculator jumped between all these structures, which is the likely cause of any warning on its trajectory's energy.", "known_errors": ["Against 15 barriers of small molecules on Ru, Rh, Ir and NiAl, derived from measurements (three are those of functionals that match molecular beams, one of them RPBE), the mean absolute error was 0.41 eV (46% of the mean size) in rev-vdW-DF2, 0.50 (55%) in r²SCAN+rVV10, 0.35 (39%) in optB88-vdW and 0.16 (18%) in RPBE. On average rev-vdW-DF2 put the 7 from the gas 0.56 eV (77%) too low, the 5 splittings on the surface 0.29 eV (31%) too low and the 3 recombinations 0.28 eV (22%) too high. In rev-vdW-DF2, 29 differences between them of over 0.2 eV (0.87 on average) were 58% off, and 86% had the right sign. So rev-vdW-DF2 missed our pass mark (0.2 eV and 25%, with differences under 50% off and 85% right in sign). RPBE met it. Trends between faces are barely tested. No measured case had a halogen, a precursor or a large ligand, or was on Mo or a silicide.", "A random 162 steps were searched again on PET-MAD alone, about three times as hard and from another seed. In rev-vdW-DF2 its top was over 0.1 eV lower (about 14% of a typical barrier) in 24, and that much higher in 11. Only 10 of the lower ones were converged saddles that lead to the products, and those were at most 0.5 eV lower.", "As a test of the program alone, VASP made r²SCAN+rVV10 single points on the same structures for 1099 steps of smaller fragments without spin. Its barriers differed from our DFT code's by a mean 0.004 eV (0.6% of their mean size), and by at most 0.03."], "outcome": "The top is a saddle that was converged on DFT's forces, with a negative curvature along its mode. DFT relaxations from its two sides gave the structures before and after it. Those could stop at 0.05 eV/Å, so either may be a shelf and no true minimum.", "top_above_the_reactants_eV": {"rev-vdW-DF2": 0.02, "r²SCAN+rVV10": 0.03, "optB88-vdW": 0.03, "RPBE": 0.05, "range": "0.03 eV, of values near zero (0.01 eV without RPBE)"}, "reaction_energy_eV": {"rev-vdW-DF2": -0.97, "r²SCAN+rVV10": -1.04, "optB88-vdW": -0.92, "RPBE": -0.73, "range": "0.31 eV, 34% of their mean size (0.12 eV without RPBE)", "signs": "agree"}, "rates": {"about": "By transition-state theory, at kT/h over the highest in free energy of the top and the two sides, with no tunnelling, diffusion or count of equivalent paths. Where two fragments meet, a constant is per site, and is to be multiplied by both coverages. The adsorbate's atoms vibrate harmonically on a rigid slab, with imaginary modes and those under 50 cm⁻¹ raised to that, which understates the entropy of what is loosely bound.", "°C": [200, 300, 400], "forward": {"rev-vdW-DF2_zero_point_change_to_the_top_eV": -0.01, "rev-vdW-DF2_prefactor_over_the_top_at_300_°C_per_s": "3.3e+12", "log10_rate_constant_per_s": {"rev-vdW-DF2": [12.4, 12.4, 12.4], "r²SCAN+rVV10": [12.3, 12.4, 12.4], "optB88-vdW": [12.3, 12.4, 12.4], "RPBE": [12.1, 12.2, 12.2], "range": [0.3, 0.2, 0.2], "range_without_RPBE": [0.1, 0.0, 0.0]}}, "backward": {"rev-vdW-DF2_zero_point_change_to_the_top_eV": -0.02, "rev-vdW-DF2_prefactor_over_the_top_at_300_°C_per_s": "9.1e+12", "log10_rate_constant_per_s": {"rev-vdW-DF2": [2.5, 4.4, 5.7], "r²SCAN+rVV10": [1.7, 3.7, 5.1], "optB88-vdW": [3.0, 4.8, 6.0], "RPBE": [4.8, 6.2, 7.3], "range": [3.1, 2.5, 2.2], "range_without_RPBE": [1.3, 1.1, 0.9]}}}, "in_rev-vdW-DF2": {"apart": {"SiBrI*": "Si to 1 Si and 1 Ta; I to 1 Ta", "I*": "I to 1 Si and 2 Ta", "SiBr*": "Si to 2 Si and 2 Ta"}, "along_the_path": {"before": {"eV_against_the_top_on_the_structures_mesh": -0.02, "parting_Si2–I3_Å": 2.67, "bonded": "Si to 1 Si and 1 Ta; I to 1 Ta"}, "top": {"eV_against_the_top_on_the_structures_mesh": 0.0, "parting_Si2–I3_Å": 2.94, "bonded": "Si to 2 Si and 1 Ta; I to 1 Si and 1 Ta"}, "after": {"eV_against_the_top_on_the_structures_mesh": -0.36, "parting_Si2–I3_Å": 4.04, "bonded": "Si to 2 Si and 1 Ta; I to 1 Si and 1 Ta"}}, "at_the_top": {"bonds_to_the_slab_Å": {"Si2–Si(s)": [2.4, 2.87], "Si2–Ta(s)": [2.51], "I3–Si(s)": [2.91], "I3–Ta(s)": [2.94]}, "own_bonds_Å": {"Br1–Si2": 2.25, "Si2–I3": 2.94}, "bader_charge_e": -0.41, "bader_charges_e": {"Br1": -0.61, "Si2": 0.55, "I3": -0.34}, "work_function_eV": {"clean": 4.94, "with_it": 4.85}, "d_band_centre_of_the_bonded_atoms_when_clean_eV": 0.62, "largest_move_of_a_slab_atom_Å": 0.17, "wavenumbers_cm-1": "61i 27 34 56 65 104 141 192 460", "structure_Å": "Br1 0.00 0.00 3.18; Si2 0.33 -1.08 1.23; I3 0.31 -3.91 2.01; Ta(s) -0.10 -1.21 -1.24; Si(s) 0.75 1.25 -0.39; Si(s) 2.32 -1.75 0.06; Ta(s) 1.31 -4.13 -0.75; Si(s) -1.02 -5.38 -0.12"}}, "notes_on_the_results": {"doubts": ["I* moves an atom of the slab by 1.39 Å, so it doesn't simply lie on the face as that was cut."]}, "run_times": ["a search for a fragment's poses with the learned potential PET-MAD (90 atoms): 568 s on 16 vCPUs (Intel Xeon).", "a search for a step's saddles with the learned potential PET-MAD (90 atoms): 616 s on 16 vCPUs (AMD EPYC).", "rev-vdW-DF2 search for a saddle and its ends in our DFT code, with the learned potential PET-MAD choosing the steps (90 atoms): 457 s on 16 vCPUs (AMD EPYC).", "rev-vdW-DF2 relaxation of a slab in our DFT code (87 atoms): 36 s on 16 vCPUs (AMD EPYC).", "rev-vdW-DF2 single point on a slab in our DFT code, with a search for lower electronic states, 3 runs (87 to 90 atoms): 24 to 416 s each on 16 vCPUs (AMD EPYC, Intel Xeon).", "r²SCAN+rVV10 single point on a slab in our DFT code, with a search for lower electronic states, 2 runs (87 to 90 atoms): 135 to 185 s each on 16 vCPUs (AMD EPYC).", "optB88-vdW single point on a slab in our DFT code, with a search for lower electronic states, 2 runs (87 to 90 atoms): 43 to 72 s each on 16 vCPUs (AMD EPYC, Intel Xeon).", "RPBE single point on a slab in our DFT code, with a search for lower electronic states, 2 runs (87 to 90 atoms): 48 to 49 s each on 16 vCPUs (AMD EPYC).", "searches for saddles and their ends with a learned potential, and not DFT (90 atoms): 28 s on one shared H100.", "rev-vdW-DF2 force constants of an adsorbate by finite differences in our DFT code (90 atoms): 281 s on 16 vCPUs (AMD EPYC)."]}